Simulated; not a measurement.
{"formula": "GeSe2", "space_group": "I-42d", "property": "point defect", "of": {"defect": "Ge on Se's site"}, "method": {"name": "r²SCAN+rVV10 supercell at one k-point, searched from several starting structures in PBEsol, corrected for its size, and set against HSE06's band edges, with the energies of the states that are stable or nearly so from a larger supercell of 96 atoms", "program": "VASP 6.6.1, with our DFT code for the band edges and the permittivity, and pydefect 0.10.1 for the correction", "known_error": "This sort of defect wasn't checked systematically, but donors' levels deeper than 0.1 eV were 0.4 eV from measured ones on average, and anion vacancies' 0.6 eV; formation energies were 0.5 eV off for Schottky and Frenkel pairs, nearly all in halides, and a like calculation of neutral oxygen vacancies was 0.8 eV off; those tests had no larger supercell."}, "notes": ["Charges from +2 to −2 were calculated, in a supercell of 48 atoms whose images lie 11.6 Å apart. There, at one mean-value k-point, away from Γ, VASP relaxed 24 defect structures with PBEsol, and then, with r²SCAN+rVV10, the best at each charge that the defect held. A relaxation stops, often at its first step in the second functional, once it is predicted to gain under 4 meV more in the first or 8 meV in the second, and that gain is counted. One that runs out of steps may have up to 50 meV left. The size correction (after Kumagai and Oba) uses a static permittivity of 9.4 to 10.5 by axis.", "Only the nearest neighbours are listed, so longer bonds may be left out.", "The remaining notes are on the crystal's structure and ground state.", "The gap in r²SCAN+rVV10 is typically 20 to 30% too narrow, by our tests."], "structure": {"cell": {"a": 5.796, "c": 9.631}, "sites": [["Ge", "4a", 0, 0, 0], ["Se", "8d", 0.2475, 0.25, 0.125]], "relaxed_in": "r²SCAN+rVV10", "starting_structure": "a calculated one from the Materials Project"}, "values": {"host_band_gap_eV": 2.37, "stable_charges": [2, 0, -2], "further_charges_may_be_stable": true, "transition_levels": [{"charges": "+2/0", "above_valence_band_eV": 0.49, "below_conduction_band_eV": 1.88}, {"charges": "0/-2", "above_valence_band_eV": 1.57, "below_conduction_band_eV": 0.8}], "formation_energy_with_fermi_level_at_valence_band_top_eV": {"+2": 0.29, "+1": 1.14, "0": 1.27, "-1": 2.87, "-2": 4.41}, "formation_energy_with_fermi_level_in_mid_gap_eV": 1.27, "growth_for_these_energies": {"favours_the_defect": "most", "chemical_potentials_from_elements_at_0_K_eV": {"Ge": -0.06, "Se": -0.42}, "in_equilibrium_with": ["solid GeSe from Alexandria"]}, "opposite_growth": {"chemical_potentials_from_elements_at_0_K_eV": {"Ge": -0.9, "Se": 0.0}, "in_equilibrium_with": ["elemental Se"], "adds_to_formation_energy_eV": 1.26}, "capture_of_a_carrier": {"charge_before": 2, "captures": "electron", "zero_phonon_line_eV": 1.53, "relaxation_energy_eV": 0.52, "mean_phonon_energy_meV": 17, "huang_rhys_factor": 31.5, "classical_barrier_to_nonradiative_capture_eV": 0.49, "emission_peak_if_radiative_eV": 1.01, "emission_width_at_300_K_eV": 0.39}}, "ground_state": {"method": "r²SCAN+rVV10", "program": "our DFT code", "energy_above_hull_meV_per_atom": 0, "magnetic_order": "none"}, "notes_on_the_results": {"notes": ["Aligned by the mean electrostatic potential, HSE06's valence-band top lies 0.26 eV below r²SCAN+rVV10's, and its conduction-band bottom 0.30 eV above r²SCAN+rVV10's, whose gap is 1.80 eV with the supercell's settings. Unless it is said below, a deep level stays put while those edges move, so its depth changes by that edge's shift.", "With r²SCAN+rVV10, VASP also relaxed the states that are stable or nearly so in a larger supercell, of 96 atoms whose images lie 15.1 Å apart, and corrected them likewise. That changed their energies by +0.06 eV at +2, +0.07 eV at +1, +0.03 eV at 0, −0.08 eV at −1 and +0.01 eV at −2. The results include those changes, while the structures, the relaxation that follows a capture and any other state's energy are the first cell's. Counting from the valence-band top, the first cell alone gave (+2/0) at 0.51 eV; (0/−2) at 1.57 eV.", "The level (+2/0) takes more than one electron at once (negative U), and there the charge +1 lies 0.35 eV higher. The level (0/−2) takes more than one electron at once, but there the charge −1 lies 0.03 eV higher, so near that a negative U isn't shown.", "At a charge of −2, it has 2 Ge at 2.52 to 2.58 Å and 1 Se at 2.52 Å, where Se had 2 Ge at 2.37 Å, and lies 0.8 Å off the site, and one Se atom has moved 0.9 Å towards the defect's site. At a charge of 0, it has 2 Ge at 2.56 to 2.70 Å and 1 Se at 2.97 Å, where Se had 2 Ge at 2.37 Å, and lies 0.9 Å off the site. At a charge of +2, it has 4 Se at 2.55 to 2.96 Å, where Se had 2 Ge at 2.37 Å, and lies 1.9 Å off the site.", "At a charge of +2 the defect can capture an electron from the conduction-band bottom, which frees 1.53 eV. The atoms then move, by 8.7 amu^½ Å in mass-weighted distance, and give 0.52 eV to phonons, so the emission peaks at 1.01 eV. Of that relaxation, 0.07 eV is the correction for the cell's size, mostly for the ions' polarisation beyond it. The motion and its forces are only those within the cell. By the forces that set off that motion, the phonons' mean energy is 17 meV, and so the Huang–Rhys factor is 32. That makes the band 0.22 eV wide at half its height in the cold, and 0.39 eV at 300 K. The two states' parabolas cross 0.49 eV up, which is the classical barrier to capture without light. Any error in HSE06's gap passes into these energies. This capture is at the level (+2/+1), 0.84 eV above the valence-band top and 1.53 eV below the conduction-band bottom. That isn't among the levels above, since the state at a charge of +1 misses being stable by 0.35 eV where it comes nearest. In that state, with one unpaired electron and 71% of the atoms' spin on two Ge and three Se, it has 5 Se at 2.65 to 3.12 Å and 1 Ge at 3.02 Å, where Se had 2 Ge at 2.37 Å, and lies 1.8 Å off the site. Stiff modes rule the phonons' mean energy, so the Huang–Rhys factor is a lower bound. In our tests in GaN, this method's emission peaks were 0.15 to 0.9 eV too low.", "With the Fermi level less than 0.17 eV below the conduction-band bottom its energy is below zero, so it would form until it had pushed the Fermi level back."]}, "run_times": {"this_property": ["Our DFT code, r²SCAN single point, 2 runs (6 atoms): 5 s (75 k-points) and 11 s (245 k-points) on 4 vCPUs (Intel Xeon 6975P-C).", "Our DFT code, r²SCAN single point with band energies, 3 runs (6 atoms): from 4 s (5×5×5 k-mesh, bands at 4 k-points) to 8 s (75 k-points, bands at 29 k-points) on 4 vCPUs, summing to 18 s.", "Our DFT code, HSE06 single point with band energies (6 atoms, 75 k-points, bands at 8 k-points): 40 s on 16 vCPUs (AMD EPYC).", "Our DFT code, r²SCAN DFPT Γ-point phonons, permittivity and Born charges with their ground state (6 atoms, 5×5×5 k-mesh, 5×5×5 k-mesh for the density and further k-points of its own for the field's response): 64 s on 4 vCPUs (Intel Xeon 6975P-C).", "pydefect, finite-size charge corrections, 25 runs: 2 to 3 s each on 4 vCPUs (AMD EPYC), summing to 53 s.", "Its runs, timed or not, include those on the perfect crystal, and any on an element, but not those behind its hull of competing phases."]}}